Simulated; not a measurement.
{"formula": "FeSO4·H2O", "space_group": "C2/c", "property": "relaxed structure and ground state", "method": {"name": "r²SCAN+D3", "program": "dft", "in_general": "The crystal is relaxed with density functional theory in a plane-wave PAW code, using r²SCAN+D3, with spin. That is r²SCAN, a meta-GGA functional, with the D3(BJ) correction for dispersion forces. DFT starts from a learned potential's guess (PET-MAD or PET-OMat) where that lies near the starting structure, and from the starting structure too where the guess goes far. A few collinear magnetic orders are tried wherever a moment survives, and the relaxation keeps the starting symmetry unless such an order lowers it. All this is at 0 K, for perfectly ordered crystals, without zero-point energy, spin–orbit coupling or a Hubbard U. D3 adds an attraction between pairs of atoms, whose strength goes by their elements and their numbers of neighbours. It is used with Becke–Johnson damping and without its three-body term. D4 has one, but its pair terms differ too, since they depend on charges and have other fitted numbers. In the binding between layers, chains or molecules, that difference outweighed the triples in about half of 38 crystals that we compared. For some elements the pairs' strength can change abruptly with the number of neighbours, which put steps of up to 75 meV per atom in the energies of their measured crystals as we scaled the cells. Such steps turned up with Cr, Mn, Fe, Co, Ni, Ge, Mo, Tc, Ru, Pd, In, Sn, W, Re, Tl and Pb, though seldom with some of them."}, "notes": ["The dispersion term of r²SCAN+D3 can change abruptly with an atom's number of neighbours. As we scaled measured crystals' cells, this put steps of up to 43 meV per atom in the energies of some with Fe. We didn't check this crystal or its elements' references for such a step. One could make its cell and energy wrong."], "caution": "Some of these results are doubtful; see the notes after them.", "structure": {"cell": {"a": 6.99, "b": 7.561, "c": 7.546, "beta": 116.31}, "sites": [["Fe", "4c", 0.25, 0.25, 0], ["H", "8f", 0.0848, 0.0305, 0.7059], ["S", "4e", 0, 0.4066, 0.25], ["O", "4e", 0, 0.8938, 0.25], ["O", "8f", 0.0139, 0.2967, 0.0959], ["O", "8f", 0.1926, 0.4772, 0.8388]], "relaxed_in": "r²SCAN+D3", "starting_structure": "a measured one from the Crystallography Open Database", "before_relaxation": {"space_group": "C2/c", "cell": {"a": 7.116, "b": 7.518, "c": 7.599, "beta": 116.31}, "sites": [["Fe", "4c", 0.25, 0.25, 0], ["H", "8f", 0.0475, 0.0166, 0.6871], ["S", "4e", 0, 0.3962, 0.25], ["O", "4e", 0, 0.8989, 0.25], ["O", "8f", 0.0289, 0.2839, 0.1058], ["O", "8f", 0.1868, 0.4918, 0.8499]]}}, "values": {"volume_Å3_per_atom": 9.93, "density_g_per_cm3": 3.16, "formation_energy_eV_per_atom": -1.384, "band_gap_eV": 1.34, "least_direct_gap_eV": 1.34, "magnetic_order": "antiferromagnetic", "net_spin_moment_μB_per_formula_unit": 0.0, "largest_atomic_spin_moment_μB": 3.41}, "measured": ["Measured at 298 K: a = 7.116 Å, b = 7.518 Å, c = 7.599 Å and β = 116.31° (Kaduk, Acta Crystallographica B, 2002; COD 2103101). The relaxed volume is 1.9% smaller. In the measured cell, the relaxed fractional coordinates put every atom but H within 0.16 Å of its measured place, and every H within 0.27 Å. A measured place of H is often rough, above all where it was found with X-rays, which hardly see H and put it too near the atom that it is bonded to."], "notes_on_the_results": {"notes": ["Relaxed FeSO₄·H₂O: space group C2/c, 18 atoms in the primitive cell, 9.93 Å³ per atom, 3.16 g/cm³", "Neighbours: Fe has 6 O (2 at 2.04, 2 at 2.11 and 2 at 2.21 Å) [FeO₆ octahedron, angles 85 to 95°]. H has 1 O at 0.98 Å, and faces 1 O at 1.78 Å (O–H···O 155°). S has 4 O (2 at 1.47 and 2 at 1.49 Å). O1 has 2 H at 0.98 Å (109° apart) and 2 Fe at 2.21 Å (Fe–O–Fe 121°). O2 has 1 S at 1.47 Å and 1 Fe at 2.11 Å (S–O–Fe 135°). O3 has 1 S at 1.49 Å and 1 Fe at 2.04 Å (S–O–Fe 131°). The shortest Fe–Fe distance is 3.84 Å.", "DFT ends in this structure both from the starting structure and from a learned potential's guess.", "Formation energy: −1.384 eV per atom, from ferromagnetic bcc Fe (space group Im-3m), H₂ molecules, orthorhombic S₈ (space group Fddd) and O₂ molecules.", "D3's coefficients for Fe aren't steady in this crystal. As its lengths go from 85% to 102%, their change moves D3's energy by 13.9 meV per atom, by the program s-dftd3. In our tests of HSE06+D3, crystals in which it moved by over 8 meV per atom typically came out 2% larger in volume than in r²SCAN+rVV10, and others 3% smaller. So this cell and its energy may be false.", "Magnetism: antiferromagnetic, with no net moment. Spins are opposed in all of the Fe–Fe pairs at 3.84 Å and in all at 5.15 Å. The spins form alternating (100) layers, 3.1 Å apart. The moments within atomic spheres, whose radii are about 0.4 of each atom's shortest bond and so grow with it, are Fe ±3.41 μB.", "This is the lowest state found from ten collinear starts. On the structure relaxed from parallel spins, rougher runs with fewer k-points give the states these energies in meV per Fe, by the share of Fe–Fe pairs that are opposed: this order (all at 3.84 Å and all at 5.15 Å), −14.7; all at 3.84 Å and half at 5.15 Å, −11.1; half at 3.84 Å and all at 5.15 Å, −9.0; all at 3.84 Å and none at 5.15 Å, −8.9; parallel, 0. With the full k-points, and relaxed only where that promised a gain, this state lies 14.7 meV per Fe below parallel spins. Relaxing this order promised next to no gain, so its structure is the one to which the parallel start relaxed. The list leaves out further states, from −7.4 up.", "Band gap (r²SCAN+D3): 1.34 eV, direct. That is in the zone of the magnetic cell, which is twice as large as the crystal's primitive cell and folds its bands."], "on_the_method": {"caveats": ["D3's coefficients for Fe aren't steady in this crystal. As its lengths go from 85% to 102%, their change moves D3's energy by 13.9 meV per atom, by the program s-dftd3. In our tests of HSE06+D3, crystals in which it moved by over 8 meV per atom typically came out 2% larger in volume than in r²SCAN+rVV10, and others 3% smaller. So this cell and its energy may be false.", "D3's coefficients change steeply with this crystal's size, which may have given it a false cell, energy, modulus or magnetic order."]}}, "run_times": {"this_calculation": ["r²SCAN+D3 single point, 9 runs: from 4 s (18 atoms, 36 k-points, light settings) to 23 s (18 atoms, 63 k-points, spin-polarised) on 4 vCPUs (AMD EPYC), summing to 1.9 min.", "r²SCAN+D3 single point, 9 runs (spin-polarised): from 5 s (36 atoms, 24 k-points, light settings) to 24 s (36 atoms, 120 k-points) on 16 vCPUs, summing to 1.9 min.", "r²SCAN+D3 relaxation, 2 runs (18 atoms, spin-polarised): 9 s (32 k-points, 9 steps) and 14 s (48 k-points, 7 steps) on 16 vCPUs (AMD EPYC).", "r²SCAN+D3 single point with band energies, 2 runs (36 atoms, 120 k-points, spin-polarised): 19 s (bands at 18 k-points) and 30 s (bands at 75 k-points) on 16 vCPUs (AMD EPYC).", "s-dftd3, D3 dispersion energies at several volumes (18 atoms): 1 s on 4 vCPUs (Intel Xeon).", "Together these used 58 vCPU-minutes."]}}